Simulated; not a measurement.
{"material": "amorphous Hf₆₇Al₂₂Ti₁₁ oxide", "nominal_atomic_percent": {"Al": 7.61, "Hf": 23.18, "O": 65.4, "Ti": 3.81}, "how_its_cells_were_made": "The learned potential PET-MAD-S 1.6 cooled 6 melts of about 103 atoms (starting temperature 4100 to 4400 K) at 89 to 97 K/ps, with its pressure corrected to DFT's, to 45% of their starting temperature, and then to 300 K in a few ps. VASP, in r²SCAN+rVV10 without spin, then relaxed each glass's atoms and volume at 0 K. Springs kept the hot anions from pairing. So fast a quench leaves more disorder than a real glass has, and the composition may really crystallise or unmix.", "cells": 6, "density": {"method": "The volume that VASP's r²SCAN+rVV10 gave after the learned potential's quench.", "known_error": "It was 4% from the measured density (root mean square) in 45 oxide glasses and dense films.", "g_per_cm3": 7.84}, "thermal_conductivity": {"method": "Calculated by the harmonic theory of Allen and Feldman, in r²SCAN+rVV10 without spin, by our plane-wave PAW DFT code. That relaxed each cell's atoms again at its volume, to 0.003 eV/Å, and found its force constants by perturbation theory, at 500 eV and Γ. They were interpolated to 4×4×4 wavevectors, with the long-ranged forces of the Born charges. A mode's diffusivity sums its couplings to the others by the heat flux, and we gave that sum's delta function a Gaussian's standard deviation of 1.2 meV, which is four spacings of the lower half of the modes. The modes have Bose–Einstein statistics, and the structure is frozen at every temperature. Anharmonicity, the long free paths of sound waves, any electrons' heat and a film's interfaces are left out.", "known_error": "It usually reads low, and it failed its check on films. For about 55 bulk oxide glasses at room temperature, it gave a median 0.8 of the measured value, and 0.65 to 1.1 for eight in ten. About a quarter of those were measured as diffusivities, which we multiplied by our own heat capacities. For 19 oxide and nitride films the median was 0.8 too, but that range was 0.5 to 1.6, and it predicted the changes between one laboratory's films no better than assuming none. In–Zn and In–Ga–Zn oxides read 0.45 to 0.75, and no oxide of Hf or Zr could be checked. Other temperatures are nearly unchecked, and the cold values can be much lower still, as Si₃N₄'s was at 100 K.", "numerical_tests": "In tests on three to fourteen oxide cells each, other k-points, a higher cutoff or HSE06 moved the value at 300 K by under 2%. Twice the atoms moved Al₂O₃'s by 2%, and SiO₂'s by −1 ± 8%. VASP's force constants, with our own sum, agreed within 3% in two cells.", "at_300_k_w_per_m_k": 0.868, "its_standard_error_over_the_cells": 0.01, "by_cell_at_300_k_w_per_m_k": {"1": 0.874, "2": 0.86, "3": 0.862, "4": 0.915, "5": 0.83, "6": 0.868}, "thermal_diffusivity_at_300_k_mm2_per_s": 0.338, "by_temperature_w_per_m_k": {"100 K": 0.384, "150 K": 0.554, "200 K": 0.69, "250 K": 0.793, "300 K": 0.868, "400 K": 0.965, "500 K": 1.02, "600 K": 1.05}}, "minimum_thermal_conductivity": {"method": "Cahill and Pohl's formula, for comparison, with the speeds of sound from Voigt's averages of VASP's r²SCAN+rVV10 elastic constants. For those a learned potential proposed how the ions follow a strain.", "known_error": "For about 75 oxides and nitrides, the value at 300 K was a median 1.0 times the measured one, and 0.7 to 1.6 for eight in ten. Such cells' Young's moduli average about a fifth under the measured ones, so the speeds are probably a tenth low.", "longitudinal_and_transverse_speeds_km_per_s": [5.18, 2.7], "at_300_k_w_per_m_k": 1.0, "at_high_temperature_w_per_m_k": 1.1}, "thermodynamics": {"method": "Our harmonic sums over the same r²SCAN+rVV10 modes of our DFT code, at constant volume.", "known_error": "They weren't checked against measurements. They leave out anharmonicity, expansion, the glass transition and the configurational entropy.", "heat_capacity_j_per_g_k": {"100 K": 0.127, "150 K": 0.196, "200 K": 0.252, "250 K": 0.295, "300 K": 0.327, "400 K": 0.37, "500 K": 0.394, "600 K": 0.409}, "vibrational_entropy_at_300_k_j_per_k_and_mole_of_atoms": 18.4, "zero_point_energy_mev_per_atom": 73.1}, "vibrations": {"method": "Our sums over the same harmonic r²SCAN+rVV10 modes and Allen–Feldman diffusivities of our DFT code, with the cells pooled. A participation ratio is 1 where all atoms share a mode's energy equally.", "known_error": "They weren't checked against measurements. In four cells of various glasses, VASP's wavenumbers agreed within about 5 cm⁻¹ (root mean square). So small a cell describes the lowest band poorly, and overstates a localised mode's participation ratio.", "columns": ["per cent of the modes", "their mean diffusivity in mm²/s", "per cent of the conductivity at 300 K", "their mean participation ratio at Γ", "per cent of the infrared intensity at Γ, by the Born charges of every cell"], "by_wavenumber_per_cm": {"0 to 50": [1.4, 0.921, 5.1, 0.14, 0.1], "50 to 100": [6.7, 0.471, 12.6, 0.2, 0.7], "100 to 150": [8.9, 0.362, 12.6, 0.22, 1.2], "150 to 200": [7.9, 0.318, 9.5, 0.31, 3.1], "200 to 250": [7.6, 0.29, 8.1, 0.37, 5.8], "250 to 300": [6.9, 0.305, 7.4, 0.39, 9.2], "300 to 350": [7.1, 0.322, 7.6, 0.4, 9.1], "350 to 400": [7.2, 0.324, 7.2, 0.38, 11.8], "400 to 450": [6.9, 0.325, 6.5, 0.36, 10.5], "450 to 500": [7.1, 0.312, 5.9, 0.36, 10.8], "500 to 550": [6.6, 0.296, 4.8, 0.33, 8.6], "550 to 600": [5.6, 0.293, 3.7, 0.31, 8.7], "600 to 650": [4.6, 0.286, 2.7, 0.29, 6.1], "650 to 700": [3.8, 0.304, 2.1, 0.29, 4.4], "700 to 750": [4.0, 0.299, 1.9, 0.26, 3.1], "750 to 800": [3.3, 0.26, 1.2, 0.21, 2.8], "800 to 850": [2.7, 0.216, 0.7, 0.14, 2.3], "850 to 900": [1.3, 0.14, 0.2, 0.08, 1.2], "900 to 950": [0.3, 0.04, 0.0, 0.04, 0.4], "950 to 1000": [0.1, 0.014, 0.0, 0.02, 0.2]}}, "dielectric_response": {"method": "Perturbation theory in r²SCAN+rVV10 by our DFT code, on a shifted 2×2×2 mesh, with the ions' part from the harmonic modes at Γ. One soft mode can dominate that part in a cell, so these are medians over every cell.", "known_error": "These weren't themselves checked against measurements. In 356 oxide cells both constants were a median 2% above those of a method in VASP, whose static constant erred by about 25% against measured oxides. That one was 1.6 to 1.8 times too high for five of nine films with much La or Zr, and only 0.4 to 0.6 of the four highest measured constants, those of Nb₂O₅, SrTa₂O₆, LaLuO₃ and a bismuth borate.", "electronic_dielectric_constant": 4.21, "static_dielectric_constant": 17.6, "mean_born_charges_e": {"Al": 3.08, "Hf": 4.96, "O": -2.38, "Ti": 4.57}}, "run_times": ["r²SCAN+rVV10 relaxation, perturbation theory with a field and Allen–Feldman sums in our DFT code, 6 runs (101 to 104 atoms): 707 to 802 s each on 16 vCPUs (AMD EPYC)."]}